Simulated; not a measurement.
{"formula": "NaBaNbSe4", "space_group": "P2_1/m", "property": "effective masses", "method": {"name": "r²SCAN+rVV10 without spin–orbit coupling or phonons, as the bare bands' conductivity masses, averaged over each edge's carriers at 300 K", "program": "The DFT code and BoltzTraP2 26.3.1", "known_error": "In our tests against HSE06 with spin–orbit coupling, r²SCAN's mean masses were 8% off for the electrons of 12 semiconductors and 13% off for the holes of nine, which were mostly too light."}, "notes": ["A carrier's mass is the harmonic mean over directions.", "The distance to the next band is the least at one k-point, among the states within 0.1 eV of the edge.", "Coordinates of k are in the reciprocal axes of the conventional cell.", "The remaining notes are on the crystal's structure and ground state.", "The gap in r²SCAN+rVV10 is typically 20 to 30% too narrow, by our tests."], "values": {"electron_mass_mₑ": 0.99, "electron_masses_by_direction_mₑ": {"along b": 0.6, "at 15° from c": 0.93, "at 15° from the normal to the bc plane": 3.4}, "electron_density_of_states_mass_mₑ": 1.3, "effective_density_of_conduction_states_at_300_K_per_cm3": 3.6e+19, "conduction_bottom_at": "Γ", "distance_to_the_next_conduction_band_eV": 0.33, "hole_mass_mₑ": 1.3, "hole_masses_by_direction_mₑ": {"along b": 0.56, "at 21° from [101]": 2.9, "at 8° from [10−1]": 7.3}, "hole_density_of_states_mass_mₑ": 2.7, "effective_density_of_valence_states_at_300_K_per_cm3": 1.1e+20, "valence_top_at": "zone-boundary point k = (0.5, 0, −0.5)", "distance_to_the_next_valence_band_eV": 0.05}, "structure": {"cell": {"a": 7.041, "b": 7.104, "c": 8.801, "beta": 107.75}, "sites": [["Na", "2e", 0.232, 0.25, 0.0526], ["Ba", "2e", 0.2585, 0.25, 0.5643], ["Nb", "2e", 0.7769, 0.25, 0.1854], ["Se", "2e", 0.5855, 0.25, 0.3711], ["Se", "2e", 0.5856, 0.25, 0.9128], ["Se", "4f", -0.0047, 0.0102, 0.7558]], "relaxed_in": "r²SCAN+rVV10", "starting_structure": "a calculated one from the Alexandria database"}, "ground_state": {"method": "r²SCAN+rVV10", "program": "dft", "energy_above_hull_meV_per_atom": 17, "magnetic_order": "none"}, "run_times": {"this_property": ["r²SCAN+rVV10 single point with band energies, 6 runs (14 atoms, 24 k-points): from 13 s (bands at 40 k-points) to 54 s (bands at 320 k-points) on 16 vCPUs (Intel Xeon), summing to 2.6 min.", "r²SCAN+rVV10 single point with band energies (14 atoms, 24 k-points, bands at 1 k-point): 14 s on 4 vCPUs (Intel Xeon).", "BoltzTraP2, band interpolation and Boltzmann transport (14 atoms, 7 bands, 667 irreducible k-points): 15 s on 4 vCPUs (AMD EPYC).", "Together these used 44 vCPU-minutes."]}}